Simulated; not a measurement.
{"material": "amorphous SiO₂/largely crystalline HfO₂ with an oxide layer of 50% Ca and 50% Sc", "family": "dipole layers between amorphous silica and largely crystalline hafnia", "design": {"dopant": "Sc", "codopant": "Ca", "share": 50}, "added_cations_1e14_per_cm2": {"Ca": 3.63, "Sc": 3.63}, "method": "Learned potentials made this structure. NEP89 quenched the two films, and PET-MAD relaxed them, and then, with every mass set to 25 u, melted the middle of the stack at 5000 K, held it at 3200 K for 4.5 ps, cooled it to 1400 K in 9 ps and then to 100 K, and relaxed it. r²SCAN at 500 eV (PAW, Γ point, dipole correction) then relaxed it for up to 12 steps, towards 0.12 eV/Å. Atoms tagged 0 stayed where the potentials put them, and those tagged 2 moved as one body. The undoped stacks' and crystalline oxides' values were calculated beforehand in the DFT code, with the same PAW files. A threshold shift is the vacuum step of a blank, which is the same stack with a layer of HfO₂, less this stack's.", "check_against_measurements": "This method missed its check: for six elements, differences between mean shifts were 0.32 V off, where 0.25 was allowed and predicting no change gives 0.44. That supports a large change's direction, and not its size. The other quantities are unchecked. No measured shift was compared for Ca. Measured with Sc alone, in other stacks: −0.05 V for a whole film of its oxide, with fixed charge taken out (Adachi et al., ECS Transactions 11(4), 157, 2007).", "limits": "There is no silicon channel, gate metal or fixed charge, and the layer was put at the interface by hand. The potentials have no explicit long-range electrostatics. PET-MAD's energies favour large dipoles more than r²SCAN's do, so it probably exaggerates differences between layers. The slab's free faces can set its gap. The melt's height is fixed by an assumed volume for each oxide, which the added thickness mostly repeats.", "note": "This is one small glass. Its step scatters from glass to glass by 0.6 to 1.2 V, depending on the layer, so only the mean of many is a prediction. A state's shares are as the DFT code divides it among the atoms, and another division would give other shares.", "zero_of_the_shifts": "The blank only adds HfO₂ to HfO₂, which should shift nothing, yet its vacuum step lies 0.26 ± 0.05 V from that of the stack with no layer, for an unknown cause. So the zero of these shifts is unsure by about that much, and those from the blank were mostly more negative than the measured ones.", "threshold_shift_of_all_cells_V": {"mean": -0.496, "standard_error": 0.076, "cells": 128, "mean_from_the_stack_with_no_layer": -0.231}, "r2SCAN": {"vacuum_step_hafnia_less_silica_eV": -0.805, "slab_gap_eV": 4.398, "highest_filled_state_shares": {"Si": 0.01, "O": 0.93, "Hf": 0.04, "Ca": 0.01, "Sc": 0.01}, "lowest_empty_state_shares": {"Si": 0.0, "O": 0.39, "Hf": 0.61, "Ca": 0.0, "Sc": 0.0}, "threshold_shift_V": -0.973, "largest_force_left_eV_per_angstrom": 0.061, "dopants": {"Ca": {"effective_coordination_number": 4.15, "oxygen_bond_angstrom": 2.338, "share_of_its_oxygens_on_Si": 0.67, "share_of_its_oxygens_on_Hf": 0.47}, "Sc": {"effective_coordination_number": 4.53, "oxygen_bond_angstrom": 2.037, "share_of_its_oxygens_on_Si": 0.58, "share_of_its_oxygens_on_Hf": 0.58}}, "Si_O_Si_bridges": 39, "oxygens_on_one_Si": 18, "O_O_bonds": 0}, "structure_from_the_learned_potentials": {"cell_angstrom": [10.5, 10.5, 29.0], "elements": "Si O O Si O O O O O O O O O O Si O O O O Si O Si O Si O O O Si O O Si O Si Si O O O O O Si O O Si Si Si Si Si O O O O O O Si Si O O O Si Si Si Si O O O O O O Si Si O O O O O Hf O O Hf Hf O O O Hf Hf O Hf O Hf O O Hf O O O O O O O O O O Hf Hf O Hf O Hf Hf Hf O O Hf O O O O O O O O Hf O O O O O O Hf O O Hf O Hf Hf O Hf O Hf Hf Hf O O O O Ca Ca Sc Ca Sc Sc Ca O O O O O O Sc O O O", "tags": "011000001100101101111111010100100110011011101011111001101100001100000110122221121212221222111222221221211121111121112211121121211222111122212122111111111111111111", "positions_angstrom": [[5.218, 5.362, 8.113], [3.598, 5.08, 11.874], [8.69, 3.716, 9.579], [4.324, 3.213, 6.224], [1.137, 1.319, 6.04], [6.629, 0.207, 6.242], [0.399, 10.289, 8.194], [4.559, 6.758, 7.554], [2.883, 3.505, 10.111], [1.954, 8.09, 15.959], [2.836, 3.386, 5.582], [2.194, 7.564, 6.77], [0.662, 8.446, 10.305], [7.838, 1.337, 8.36], [1.416, 3.502, 9.414], [6.26, 8.314, 9.3], [4.456, 1.588, 6.353], [8.811, 9.126, 9.483], [6.201, 4.643, 11.981], [8.624, 1.596, 12.499], [5.247, 5.485, 9.727], [4.905, 9.41, 9.399], [4.865, 9.842, 10.925], [6.291, 1.826, 15.983], [0.028, 6.51, 5.622], [8.783, 0.174, 13.222], [10.154, 7.907, 7.775], [7.762, 7.946, 9.92], [5.563, 3.87, 5.348], [4.366, 4.037, 7.647], [0.517, 3.383, 12.108], [4.326, 9.26, 6.402], [7.028, 4.199, 6.05], [9.408, 5.14, 9.229], [8.518, 6.444, 9.734], [3.38, 8.829, 8.766], [7.637, 2.713, 6.258], [5.024, 7.121, 11.894], [6.572, 8.983, 14.09], [1.472, 2.885, 6.319], [4.581, 2.612, 12.042], [2.186, 10.311, 14.473], [5.077, 5.644, 11.349], [0.607, 7.782, 6.452], [3.261, 3.469, 11.697], [0.201, 0.11, 6.573], [1.327, 8.977, 14.682], [7.188, 2.331, 12.805], [0.41, 4.966, 12.295], [5.111, 1.227, 15.095], [7.701, 8.172, 11.528], [1.792, 2.91, 7.91], [9.182, 0.542, 6.261], [6.129, 3.022, 11.79], [7.966, 2.246, 9.694], [9.522, 5.233, 7.671], [6.486, 2.596, 10.268], [0.536, 2.724, 10.56], [10.381, 8.952, 9.007], [7.81, 1.194, 6.758], [5.103, 0.162, 6.794], [3.623, 8.076, 7.341], [0.582, 4.98, 9.507], [8.667, 1.345, 10.872], [5.194, 0.178, 8.402], [0.514, 9.245, 5.738], [6.644, 5.122, 7.345], [0.252, 3.848, 5.846], [9.777, 5.136, 6.084], [6.27, 7.908, 15.285], [2.046, 2.982, 12.638], [8.309, 4.967, 5.362], [9.211, 2.118, 18.397], [5.441, 8.476, 21.827], [5.442, 5.757, 21.643], [1.944, 7.012, 23.224], [1.943, 5.758, 21.643], [2.77, 10.298, 17.529], [8.707, 5.781, 19.576], [5.439, 1.756, 23.216], [7.124, 1.65, 19.802], [3.689, 0.463, 23.581], [3.682, 9.774, 20.026], [7.19, 9.594, 22.113], [0.191, 4.349, 22.13], [1.938, 3.231, 21.834], [5.535, 5.189, 16.25], [7.187, 2.904, 23.65], [8.938, 1.756, 23.219], [8.94, 3.235, 21.838], [0.082, 3.757, 16.08], [0.061, 3.58, 17.98], [5.935, 1.59, 17.588], [7.19, 8.158, 23.647], [1.934, 0.508, 21.63], [8.945, 5.763, 21.649], [8.937, 0.509, 21.63], [1.943, 8.478, 21.826], [1.511, 7.722, 18.461], [0.188, 2.903, 23.652], [5.439, 0.505, 21.629], [5.251, 4.194, 18.125], [3.69, 4.346, 22.123], [3.571, 8.429, 17.49], [0.141, 4.939, 19.864], [5.449, 5.786, 19.485], [3.692, 8.16, 23.645], [2.039, 6.065, 19.509], [3.343, 3.295, 18.257], [2.134, 0.476, 19.449], [7.247, 9.696, 19.944], [3.592, 4.682, 20.019], [5.441, 7.01, 23.226], [1.477, 2.294, 18.8], [3.042, 2.633, 16.484], [3.881, 1.758, 19.453], [7.187, 0.462, 23.586], [3.694, 5.715, 23.598], [5.42, 9.319, 18.125], [10.333, 9.36, 15.393], [0.27, 10.192, 19.909], [3.692, 9.595, 22.109], [7.124, 4.464, 20.0], [3.855, 6.998, 18.968], [7.192, 5.715, 23.603], [9.182, 7.359, 18.536], [8.942, 8.481, 21.835], [7.057, 7.03, 19.931], [8.896, 0.46, 19.438], [5.441, 3.23, 21.831], [0.199, 5.716, 23.606], [1.937, 1.756, 23.217], [8.891, 9.73, 17.834], [5.469, 0.462, 19.404], [7.267, 8.345, 18.341], [3.76, 5.31, 15.756], [0.192, 9.597, 22.111], [0.186, 0.462, 23.586], [8.944, 7.013, 23.231], [10.474, 8.129, 17.138], [7.19, 4.349, 22.128], [7.736, 1.172, 15.714], [3.688, 2.904, 23.647], [0.196, 8.159, 23.645], [6.617, 6.341, 14.94], [8.757, 4.92, 15.56], [1.632, 6.711, 11.584], [5.929, 8.786, 12.213], [1.607, 5.386, 15.586], [7.247, 3.055, 18.444], [8.357, 9.984, 15.178], [9.81, 9.082, 12.026], [1.024, 8.139, 13.315], [6.218, 6.519, 17.679], [4.762, 8.069, 15.876], [10.174, 6.558, 16.103], [1.897, 4.82, 17.956], [9.842, 2.59, 12.906], [3.279, 0.887, 15.714], [6.641, 3.47, 15.938], [7.487, 8.413, 16.262], [8.687, 4.594, 17.92]]}, "structure_after_r2SCAN": {"cell_angstrom": [10.5, 10.5, 29.0], "elements": "Si O O Si O O O O O O O O O O Si O O O O Si O Si O Si O O O Si O O Si O Si Si O O O O O Si O O Si Si Si Si Si O O O O O O Si Si O O O Si Si Si Si O O O O O O Si Si O O O O O Hf O O Hf Hf O O O Hf Hf O Hf O Hf O O Hf O O O O O O O O O O Hf Hf O Hf O Hf Hf Hf O O Hf O O O O O O O O Hf O O O O O O Hf O O Hf O Hf Hf O Hf O Hf Hf Hf O O O O Ca Ca Sc Ca Sc Sc Ca O O O O O O Sc O O O", "tags": "011000001100101101111111010100100110011011101011111001101100001100000110122221121212221222111222221221211121111121112211121121211222111122212122111111111111111111", "positions_angstrom": [[5.218, 5.362, 8.113], [3.49, 5.033, 11.872], [8.678, 3.674, 9.559], [4.324, 3.213, 6.224], [1.137, 1.319, 6.04], [6.629, 0.207, 6.242], [0.399, 10.289, 8.194], [4.559, 6.758, 7.554], [2.853, 3.421, 10.124], [1.114, 7.802, 15.846], [2.836, 3.386, 5.582], [2.194, 7.564, 6.77], [0.622, 8.443, 10.318], [7.838, 1.337, 8.36], [1.393, 3.434, 9.432], [6.23, 8.339, 9.39], [4.456, 1.588, 6.353], [8.792, 9.105, 9.461], [6.12, 4.766, 11.959], [8.454, 1.511, 12.527], [5.168, 5.463, 9.714], [4.855, 9.438, 9.4], [4.767, 9.947, 10.891], [5.315, 1.572, 15.711], [0.028, 6.51, 5.622], [8.211, 0.084, 13.2], [10.154, 7.907, 7.775], [7.762, 7.921, 9.935], [5.563, 3.87, 5.348], [4.366, 4.037, 7.647], [0.486, 3.091, 12.117], [4.326, 9.26, 6.402], [7.028, 4.199, 6.05], [9.378, 5.1, 9.226], [8.502, 6.41, 9.727], [3.38, 8.829, 8.766], [7.637, 2.713, 6.258], [4.818, 7.188, 11.743], [5.903, 8.857, 13.966], [1.472, 2.885, 6.319], [4.613, 2.649, 12.072], [1.222, 10.058, 14.261], [4.927, 5.683, 11.321], [0.607, 7.782, 6.452], [3.238, 3.399, 11.709], [0.201, 0.11, 6.573], [0.515, 8.655, 14.58], [7.26, 2.604, 12.806], [0.276, 4.64, 12.455], [4.208, 0.92, 14.772], [7.705, 8.116, 11.537], [1.792, 2.91, 7.91], [9.182, 0.542, 6.261], [6.122, 3.151, 11.776], [7.908, 2.232, 9.702], [9.522, 5.233, 7.671], [6.448, 2.668, 10.263], [0.5, 2.589, 10.515], [10.381, 8.952, 9.007], [7.81, 1.194, 6.758], [5.103, 0.162, 6.794], [3.623, 8.076, 7.341], [0.542, 4.917, 9.576], [8.517, 1.286, 10.887], [5.194, 0.178, 8.402], [0.514, 9.245, 5.738], [6.644, 5.122, 7.345], [0.252, 3.848, 5.846], [9.777, 5.136, 6.084], [5.387, 7.723, 15.04], [2.045, 2.776, 12.594], [8.309, 4.967, 5.362], [8.246, 1.85, 18.195], [4.462, 8.178, 21.556], [4.463, 5.459, 21.371], [0.965, 6.713, 22.953], [0.964, 5.46, 21.371], [1.877, 10.003, 17.271], [7.735, 5.452, 19.306], [4.46, 1.458, 22.945], [6.137, 1.348, 19.508], [2.71, 0.165, 23.309], [2.716, 9.47, 19.754], [6.211, 9.296, 21.842], [-0.788, 4.051, 21.859], [0.959, 2.933, 21.563], [4.541, 4.965, 15.968], [6.208, 2.605, 23.379], [7.958, 1.458, 22.947], [7.961, 2.936, 21.566], [-0.926, 3.376, 15.797], [-0.898, 3.272, 17.699], [4.862, 1.36, 17.303], [6.211, 7.86, 23.375], [0.955, 0.209, 21.358], [7.966, 5.464, 21.377], [7.958, 0.211, 21.358], [0.964, 8.18, 21.555], [0.47, 7.396, 18.321], [-0.791, 2.604, 23.38], [4.46, 0.207, 21.357], [4.283, 3.943, 17.825], [2.711, 4.048, 21.852], [2.725, 8.134, 17.239], [-0.842, 4.603, 19.589], [4.453, 5.489, 19.216], [2.713, 7.861, 23.374], [1.058, 5.732, 19.239], [2.392, 2.982, 17.982], [1.163, 0.16, 19.166], [6.306, 9.4, 19.683], [2.63, 4.356, 19.743], [4.462, 6.712, 22.954], [0.523, 1.954, 18.442], [2.161, 2.392, 16.162], [2.888, 1.462, 19.218], [6.208, 0.163, 23.314], [2.715, 5.416, 23.326], [4.5, 9.061, 17.884], [9.488, 8.98, 15.204], [-0.705, 9.894, 19.64], [2.712, 9.296, 21.838], [6.148, 4.151, 19.722], [2.859, 6.694, 18.731], [6.212, 5.417, 23.332], [8.186, 7.049, 18.28], [7.962, 8.182, 21.564], [6.082, 6.701, 19.654], [7.937, 0.164, 19.173], [4.462, 2.932, 21.56], [-0.78, 5.417, 23.335], [0.958, 1.458, 22.946], [7.963, 9.473, 17.529], [4.484, 0.188, 19.143], [6.309, 8.041, 18.109], [2.778, 5.234, 15.526], [-0.787, 9.298, 21.84], [-0.793, 0.163, 23.315], [7.964, 6.715, 22.96], [9.541, 7.742, 16.928], [6.211, 4.05, 21.857], [6.791, 0.945, 15.579], [2.709, 2.606, 23.375], [-0.784, 7.861, 23.373], [5.616, 6.145, 14.667], [7.786, 4.614, 15.286], [1.282, 6.533, 11.628], [5.864, 8.795, 12.03], [0.658, 4.931, 15.174], [6.275, 2.761, 18.164], [7.553, 9.759, 15.154], [9.686, 9.262, 11.974], [0.373, 7.787, 13.221], [5.129, 6.322, 17.402], [3.878, 8.025, 15.553], [9.31, 6.173, 15.877], [0.933, 4.486, 17.673], [9.92, 2.124, 12.877], [2.402, 0.609, 15.466], [5.609, 3.218, 15.598], [6.614, 8.077, 16.07], [7.698, 4.303, 17.622]]}, "run_times": ["melt and quench of 2 cells with the learned potential PET-MAD, 64 runs (162 atoms): 2,606 to 8,072 s each on 4 vCPUs (AMD EPYC, Intel Xeon).", "r²SCAN relaxation, 128 runs (162 atoms): 84 to 991 s each on 16 vCPUs (AMD EPYC, Intel Xeon).", "HSE06 single point, 4 runs (162 atoms): 425 to 813 s each on 16 vCPUs (AMD EPYC, Intel Xeon)."]}